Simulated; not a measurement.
{"formula": "Rb3Mn2InCl9", "space_group": "P-3m1", "property": "band gap", "method": {"name": "HSE06, without phonons or spin–orbit coupling", "program": "dft", "known_error": "We have no test on such magnets, and in our tests on 44 magnetic insulators of 3d metals HSE06 missed the measured gap by 0.7 eV on average."}, "notes": ["Whether the gap is direct is judged in the zone of the magnetic cell, which is twice as large as the crystal's primitive cell and folds its bands.", "HSE06 can hold up moments and open a false gap in a compound that is really a metal, as many with one d electron or a mixed valence are.", "HSE06 with spin–orbit coupling isn't set up here for magnets.", "Spin–orbit coupling, which is left out, may change this gap.", "The remaining notes are on the crystal's structure and ground state.", "r²SCAN+U+rVV10 can choose the wrong magnetic order, or give one to a crystal that really has none."], "caution": "The crystal's structure or ground state is in some doubt; see the notes after the results.", "structure": {"cell": {"a": 7.25, "c": 8.904}, "sites": [["Rb", "1a", 0, 0, 0], ["Rb", "2d", "1/3", "2/3", 0.3309], ["Mn", "2d", "1/3", "2/3", 0.8419], ["In", "1b", 0, 0, 0.5], ["Cl", "3e", 0.5, 0, 0], ["Cl", "6i", 0.1729, 0.8271, 0.676]], "relaxed_in": "r²SCAN+U+rVV10 (U = 1.7 eV on Mn)", "starting_structure": "a calculated one from the Alexandria database"}, "values": {"band_gap_eV": 0.29, "gap_type": "indirect", "least_direct_gap_eV": 0.8, "band_gap_with_spin_orbit_eV": null, "sizes_of_the_largest_moments_within_atomic_spheres_μB": {"Mn": 4.41, "In": 0.28}}, "ground_state": {"method": "r²SCAN+U+rVV10", "program": "dft", "energy_above_hull_meV_per_atom": 53, "band_gap_eV": 0.0, "magnetic_order": "antiferromagnetic"}, "notes_on_the_results": {"notes": ["The remaining notes are on the crystal's structure and ground state.", "The ground state's Fermi level lies about 0.6 eV above a gap of about 1.6 eV, with 2 electrons between them for every 30 atoms, and about 1.1 eV below a gap of about 1.4 eV, with 2 holes between them for every 30 atoms.", "The crystal comes out as a metal with its U, which suits insulators: a U favours moments, and an order of charges or orbitals that would open a gap can be missed."]}, "run_times": {"this_property": ["HSE06 single point with band energies, 3 runs (30 atoms, 9 k-points, spin-polarised): from 74 s to 94 s (both of those: bands at 4 k-points) on 32 vCPUs (Intel Xeon), summing to 4.0 min.", "PBEsol+U single point, 2 runs (30 atoms, 4 k-points, spin-polarised): 16 to 17 s each on 4 vCPUs (Intel Xeon).", "PBEsol+U search for the lowest filling of the orbitals (30 atoms, 4 k-points, spin-polarised, light settings): 15 s on 4 vCPUs (Intel Xeon).", "Together these used 2.2 vCPU-hours."]}}